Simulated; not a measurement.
{"formula": "PtAu2Zn3", "space_group": "C2/c", "property": "Mössbauer parameters", "of": {"nucleus": "197Au"}, "method": {"name": "r²SCAN", "program": "dft", "known_error": "Those of linear gold(I) were 11 to 38% too small, and those of square-planar gold(III) up to 1.9 mm/s off, most of all where the measured one is near zero."}, "notes": ["Spin–orbit coupling is left out, which can move the gradients at and beside Pt and Au. In our tests it moved some heavy elements' by next to nothing, and Bi's in Bi₂Se₃ by over half."], "structure": {"cell": {"a": 13.826, "b": 5.33, "c": 5.013, "beta": 97.34}, "sites": [["Pt", "4e", 0, 0.141, 0.25], ["Au", "8f", 0.1707, 0.3779, 0.0983], ["Zn", "4e", 0, 0.6381, 0.25], ["Zn", "8f", 0.1571, 0.1176, 0.5881]], "relaxed_in": "r²SCAN", "starting_structure": "a calculated one from the Alexandria database"}, "values": {"sites": {"Au": {"isomer_shift_mm_per_s": null, "quadrupole_splitting_mm_per_s": -1.62, "Vzz_1e21_V_per_m2": -15.1, "asymmetry": 0.26, "Vzz_axis": "at 82° to its shortest bond (to Zn)"}}}, "ground_state": {"method": "r²SCAN", "program": "dft", "energy_above_hull_meV_per_atom": 50, "magnetic_order": "none"}, "notes_on_the_results": {"notes": ["The parameters are for atoms at rest. Velocities are for the γ ray of 77.3 keV. The splitting has the sign of eQVzz, for the ground level's tabulated quadrupole moment Q of +547 mb (Stone, IAEA, INDC(NDS)-0833, 2021).", "At Au the isomer shift comes out as +1.53 mm/s.", "By Löwdin's projections in the DFT code, Au's d orbitals hold 9.78 electrons, and dxy + dx²−y² − (dxz + dyz)/2 − dz² is 0.00, with z along the axis of Vzz. These counts move charge from anions to cations, so they compare only between sites with like neighbours, and to about 0.03 electron. A positive imbalance makes Vzz more positive, but uneven p orbitals, which aren't counted, often outweigh it.", "The isomer shift is against a source in Pt, from the density at the nucleus by a straight line that is fitted to the measured shifts of 12 sites. It misses those by nearly a fifth of their range, so the shift isn't given as a value."]}, "run_times": {"this_property": ["r²SCAN single point with electric field gradients (12 atoms, 1,056 k-points): 25 s on 16 vCPUs (Intel Xeon).", "r²SCAN single point with electric field gradients on a coarser k-mesh as a check (12 atoms, 480 k-points): 83 s on 4 vCPUs (Intel Xeon).", "r²SCAN single point (12 atoms, 480 k-points): 25 s on 16 vCPUs (Intel Xeon).", "Together these used 19 vCPU-minutes."]}}